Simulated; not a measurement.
{"formula": "Ba2Mg(BO3)2", "space_group": "R-3m", "property": "point defect", "of": {"defect": "Si on B's site"}, "method": {"name": "r²SCAN supercell at one k-point, searched from several starting structures in PBEsol, relaxed in VASP, given its energies by single points in our DFT code, corrected for its size, and set against HSE06's band edges", "program": "VASP 6.6.1 for the supercells' structures, with our DFT code for their energies, our DFT code for the band edges and the permittivity, and pydefect 0.10.1 for the correction", "known_error": "Twenty donors' levels were 0.15 eV from measured ones on average, but the seven deeper than 0.1 eV were 0.4 off and the worst 1.4; formation energies were 0.5 eV off for Schottky and Frenkel pairs, nearly all in halides, and a like calculation of neutral oxygen vacancies was 0.8 eV off. All those tests but the oxygen vacancies' had VASP's energies for the supercells, and not our DFT code's. The cells weren't relaxed again in our DFT code, which would usually change the energies only slightly. A capture's relaxation and emission peak are more sensitive to that."}, "notes": ["Charges from +1 to −1 were calculated, in a supercell of 66 atoms whose images lie 9.9 Å apart. There, at one mean-value k-point, away from Γ, VASP relaxed eight defect structures with PBEsol, and then, with r²SCAN, the best at each charge that the defect held. A relaxation stops, often at its first step in the second functional, once it is predicted to gain under 4 meV more in the first or 8 meV in the second, and that gain is counted. One that runs out of steps may have up to 50 meV left. The size correction (after Kumagai and Oba) uses a static permittivity of 10.7 to 12.5 by axis.", "The remaining notes are on the crystal's structure and ground state.", "The gap in r²SCAN is typically 20 to 30% too narrow, by our tests."], "caution": "Some of these results are doubtful; see the notes after them.", "values": {"host_band_gap_eV": 6.61, "stable_charges": [1, 0, -1], "transition_levels": [{"charges": "+1/0", "above_valence_band_eV": 3.45, "below_conduction_band_eV": 3.16}, {"charges": "0/-1", "above_valence_band_eV": 3.57, "below_conduction_band_eV": 3.04}], "formation_energy_with_fermi_level_at_valence_band_top_eV": {"+1": -1.05, "0": 2.4, "-1": 5.97}, "formation_energy_with_fermi_level_in_mid_gap_eV": 2.26, "growth_for_these_energies": {"favours_the_defect": "most", "chemical_potentials_from_elements_at_0_K_eV": {"Si": -0.72, "B": -0.27}, "in_equilibrium_with": ["solid MgO from the Materials Project", "solid BaB₆ from the Materials Project", "solid Ba₂SiO₄ from the Materials Project", "solid Ba₂MgSi₂O₇ from the Materials Project"]}, "unpaired_electrons": {"+1": 0, "0": 1, "-1": 0}, "capture_of_a_carrier": {"charge_before": 0, "captures": "hole", "zero_phonon_line_eV": 3.45, "relaxation_energy_eV": 1.73, "mean_phonon_energy_meV": 77, "huang_rhys_factor": 22.4, "classical_barrier_to_nonradiative_capture_eV": 0.42, "emission_peak_if_radiative_eV": 1.72, "emission_width_at_300_K_eV": 0.91}}, "structure": {"cell": {"a": 5.352, "c": 16.563}, "sites": [["Ba", "6c", 0, 0, 0.2238], ["Mg", "3a", 0, 0, 0], ["B", "6c", 0, 0, 0.4101], ["O", "18h", 0.1495, 0.8505, 0.5908]], "relaxed_in": "r²SCAN", "starting_structure": "a measured one from the Crystallography Open Database"}, "ground_state": {"method": "r²SCAN", "program": "our DFT code", "energy_above_hull_meV_per_atom": 0, "magnetic_order": "none"}, "notes_on_the_results": {"notes": ["Aligned by the mean electrostatic potential, HSE06's valence-band top lies 0.86 eV below r²SCAN's, and its conduction-band bottom 0.24 eV above r²SCAN's, whose gap is 5.50 eV with the supercell's settings. Unless it is said below, a deep level stays put while those edges move, so its depth changes by that edge's shift.", "The formation energies and levels are from single points in our DFT code with r²SCAN, at the same k-point, on the structures that VASP relaxed: the perfect cell's and the defect's at charges of +1, 0 and −1. The elements' energies are our DFT code's too, as the chemical potentials are. The structures, the spins, the orbitals that decide which states count and the relaxation that follows a capture are VASP's. So are r²SCAN's own gap and band edges above, and the energy by which the perfect crystal traps a carrier, which therefore compares only roughly with the energies here.", "At a charge of +1, it has 3 O at 1.56 Å, where B had 3 O at 1.39 Å. At a charge of 0, with one unpaired electron, it has 3 O at 1.61 Å, where B had 3 O at 1.39 Å, and lies 0.5 Å off the site. At a charge of −1, it has 3 O at 1.64 Å, where B had 3 O at 1.39 Å, and lies 0.5 Å off the site.", "At a charge of 0 the defect can capture a hole from the valence-band top, which frees 3.45 eV. The atoms then move, by 3.4 amu^½ Å in mass-weighted distance, and give 1.73 eV to phonons, so the emission peaks at 1.72 eV. Of that relaxation, 0.40 eV is the correction for the cell's size, mostly for the ions' polarisation beyond it. The motion and its forces are only those within the cell. By the forces that set off that motion, the phonons' mean energy is 77 meV, and so the Huang–Rhys factor is 22. That makes the band 0.86 eV wide at half its height in the cold, and 0.91 eV at 300 K. The two states' parabolas cross 0.42 eV up, which is the classical barrier to capture without light. Any error in HSE06's gap passes into these energies. Stiff modes rule the phonons' mean energy, so the Huang–Rhys factor is a lower bound. The hole is taken from its band's edge, though by this method it first traps itself in this crystal, by 0.44 eV, which would lower the zero-phonon line by as much. In our tests in GaN, this method's emission peaks were 0.15 to 0.9 eV too low.", "O₂ is taken as no richer than at 1000 K and 1 bar, and all else is at 0 K. With the Fermi level less than 1.05 eV above the valence-band top, or less than 0.64 eV below the conduction-band bottom, its energy is below zero, so it would form until it had pushed the Fermi level back. The supercell's shape and volume were held, and the strain around this Si reaches its images, so the formation energies may be too high or too low.", "The charge 0 is stable by only 0.06 eV, which is within this method's error, so it may not be stable at all. Only the nearest neighbours are listed, so longer bonds may be left out. HSE06 often makes so wide a gap too narrow, by a few tenths of an eV or, in the widest, by over 2 eV, so levels may lie further from one edge or both than is given, and one just inside the true gap may be missed. The edges' error also passes into the formation energies of charged states, and of those with a shallow or localised carrier."]}, "run_times": {"this_property": ["Our DFT code, r²SCAN single point (11 atoms, 108 k-points): 3 s on 4 vCPUs (AMD EPYC 9R45).", "Our DFT code, HSE06 single point with band energies (11 atoms, 50 k-points, bands at 1 k-point): 16 s on 16 vCPUs (AMD EPYC).", "Our DFT code, r²SCAN single point with band energies (11 atoms, 196 k-points, bands at 4 k-points): 7 s on 4 vCPUs (AMD EPYC).", "Our DFT code, r²SCAN DFPT Γ-point phonons, permittivity and Born charges with their ground state (11 atoms, 108 k-points, further k-points of its own for the field's response): 48 s on 4 vCPUs (Intel Xeon 6975P-C).", "pydefect, finite-size charge corrections, 9 runs: 2 to 3 s each on 4 vCPUs, summing to 21 s.", "Our DFT code, r²SCAN single point, 4 runs (66 atoms, 1 k-point): from 15 s to 35 s (spin-polarised) on 4 vCPUs, summing to 87 s.", "Its runs, timed or not, include those on the perfect crystal, and any on an element, but not those behind its hull of competing phases."]}}